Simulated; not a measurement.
{"formula": "Ag6Ga8Sn", "space_group": "R-3", "property": "orbital make-up of the electronic states", "method": {"name": "r²SCAN, with Löwdin's projections of the states", "program": "our DFT code", "known_error": "In our tests on 61 crystals, our DFT code and VASP agreed within 0.05 eV on a centre and 1 point on a share nine times in ten, but another choice of orbitals often changes a share by 10 to 60% of itself, and typically moves a centre by 0.1 eV, or by 0.3 for an early metal's d and 0.7 for a metal's p."}, "notes": ["Our DFT code projects the states on free atoms' orbitals, made orthogonal by Löwdin's method, and our own script averages over energy, so counts and shares are approximate.", "A shell's centre is the mean energy of the middle 80% of its filled states, over all its element's atoms, and its marks are the means around their 10% and 90% points. Its count includes its share of the bonds, so a formally empty shell has one too.", "Energies are from the Fermi level, and states are counted down to −12 eV, or −17 for Ga 4s, Ga 4p, Sn 5s and Sn 5p. A shell may have gaps between its marks, so its centre is a mean and needn't be a level. Weight in a distant band can pull a mark far out, and the centre too.", "Densities of states are of both spins, and are converged to about 5%, except beside narrow peaks and in dips. Those at the Fermi level are averaged over about 0.1 eV, so beside a steep edge they take in its tail.", "The rest of the states lies in shells that aren't named, such as most elements' outer s, or in no orbital, as between the atoms. Most metals' empty p shells aren't projected on, so their neighbours' counts and shares take in part of that weight.", "These states are calculated without spin–orbit coupling, which would split Sn 5p.", "The remaining notes are on the crystal's structure and ground state.", "r²SCAN puts grey tin, the reference for Sn, about 0.1 eV per atom too far below white tin, the metal (against the real difference in Mehl et al., arXiv:2010.07168). So a metal's formation energy can be about 0.1 eV too high for each Sn atom, as our fit to measured intermetallics also finds, with a wide scatter. That changes its energy above the hull only where elemental Sn is a competing phase."], "values": {"filled_shells": {"Ag 4d": {"electrons_per_atom": 9.8, "centre_eV": -5.22, "lower_mark_eV": -6.3, "upper_mark_eV": -4.0}, "Ga 4s": {"electrons_per_atom": 1.2, "centre_eV": -6.23, "lower_mark_eV": -10.2, "upper_mark_eV": -1.4}, "Ga 4p": {"electrons_per_atom": 2.2, "centre_eV": -4.05, "lower_mark_eV": -8.7, "upper_mark_eV": -0.7}, "Sn 5s": {"electrons_per_atom": 1.7, "centre_eV": -6.63, "lower_mark_eV": -9.5, "upper_mark_eV": -2.0}, "Sn 5p": {"electrons_per_atom": 2.4, "centre_eV": -3.15, "lower_mark_eV": -7.1, "upper_mark_eV": -0.5}}, "states_at_the_fermi_level_per_eV_per_atom": 0.36, "mean_states_per_eV_per_atom_in_ranges_from_the_fermi_level": {"−1.5 to 0 eV": 0.32, "−0.3 to 0 eV": 0.32, "0 to 0.3 eV": 0.33, "0 to 1.5 eV": 0.34}, "shares_at_the_fermi_level_percent": {"Ga 4p": 48, "Ga 4s": 16, "Sn 5p": 12, "Ag 4d": 6, "Sn 5s": 1, "the rest": 16}, "states_at_the_fermi_level_per_eV_per_atom_of_its_element": {"Ag 4d": 0.058, "Ga 4s": 0.11, "Ga 4p": 0.33, "Sn 5s": 0.078, "Sn 5p": 0.63}}, "structure": {"cell": {"a": 7.813, "c": 15.639}, "sites": [["Ag", "18f", 0.0416, 0.2335, 0.6446], ["Ga", "6c", 0, 0, 0.2133], ["Ga", "18f", 0.0049, 0.6759, 0.5245], ["Sn", "3a", 0, 0, 0]], "relaxed_in": "r²SCAN", "starting_structure": "a calculated one from the Alexandria database"}, "ground_state": {"method": "r²SCAN", "program": "our DFT code", "energy_above_hull_meV_per_atom": 88, "magnetic_order": "none"}, "notes_on_the_results": {"notes": ["Within 1.5 eV of the Fermi level the density of states, per eV and atom and averaged over about 0.1 eV, is highest (0.38) at −1.05 eV. Within 1.5 eV of the Fermi level it is lowest (0.28) at −0.35 eV."]}, "run_times": {"this_property": ["Our DFT code, r²SCAN single point with density of states (15 atoms, 6×6×6 k-mesh, 11×11×11 k-mesh for the density of states): 1.7 min on 16 vCPUs (Intel Xeon)."]}}